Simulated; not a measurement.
{"material": "amorphous SiO₂/largely crystalline HfO₂ with an oxide layer of 75% W and 25% Rb", "family": "dipole layers between amorphous silica and largely crystalline hafnia", "design": {"dopant": "W", "codopant": "Rb", "share": 25}, "added_cations_1e14_per_cm2": {"Rb": 1.81, "W": 5.44}, "method": "Learned potentials made this structure. NEP89 quenched the two films, and PET-MAD relaxed them, and then, with every mass set to 25 u, melted the middle of the stack at 5000 K, held it at 3200 K for 4.5 ps, cooled it to 1400 K in 9 ps and then to 100 K, and relaxed it. r²SCAN at 500 eV (PAW, Γ point, dipole correction) then relaxed it for up to 12 steps, towards 0.12 eV/Å. Atoms tagged 0 stayed where the potentials put them, and those tagged 2 moved as one body. The undoped stacks' and crystalline oxides' values were calculated beforehand in the DFT code, with the same PAW files. A threshold shift is the vacuum step of a blank, which is the same stack with a layer of HfO₂, less this stack's.", "check_against_measurements": "This method missed its check: for six elements, differences between mean shifts were 0.32 V off, where 0.25 was allowed and predicting no change gives 0.44. That supports a large change's direction, and not its size. The other quantities are unchecked. No measured shift was compared for Rb. No measured shift was compared for W.", "limits": "There is no silicon channel, gate metal or fixed charge, and the layer was put at the interface by hand. The potentials have no explicit long-range electrostatics. PET-MAD's energies favour large dipoles more than r²SCAN's do, so it probably exaggerates differences between layers. The slab's free faces can set its gap. The melt's height is fixed by an assumed volume for each oxide, which the added thickness mostly repeats.", "note": "This is one small glass. Its step scatters from glass to glass by 0.6 to 1.2 V, depending on the layer, so only the mean of many is a prediction. A state's shares are as the DFT code divides it among the atoms, and another division would give other shares.", "zero_of_the_shifts": "The blank only adds HfO₂ to HfO₂, which should shift nothing, yet its vacuum step lies 0.26 ± 0.05 V from that of the stack with no layer, for an unknown cause. So the zero of these shifts is unsure by about that much, and those from the blank were mostly more negative than the measured ones.", "threshold_shift_of_all_cells_V": {"mean": -0.943, "standard_error": 0.091, "cells": 125, "mean_from_the_stack_with_no_layer": -0.665}, "r2SCAN": {"vacuum_step_hafnia_less_silica_eV": -1.591, "slab_gap_eV": 1.788, "highest_filled_state_shares": {"O": 0.94, "Si": 0.05, "Hf": 0.0, "W": 0.0, "Rb": 0.01}, "lowest_empty_state_shares": {"O": 0.36, "Si": 0.0, "Hf": 0.05, "W": 0.59, "Rb": 0.0}, "threshold_shift_V": 0.222, "largest_force_left_eV_per_angstrom": 0.07, "dopants": {"Rb": {"effective_coordination_number": 5.86, "oxygen_bond_angstrom": 2.942, "share_of_its_oxygens_on_Si": 0.62, "share_of_its_oxygens_on_Hf": 0.08}, "W": {"effective_coordination_number": 4.38, "oxygen_bond_angstrom": 1.828, "share_of_its_oxygens_on_Si": 0.19, "share_of_its_oxygens_on_Hf": 0.59}}, "Si_O_Si_bridges": 44, "oxygens_on_one_Si": 8, "O_O_bonds": 0}, "structure_from_the_learned_potentials": {"cell_angstrom": [10.5, 10.5, 30.0], "elements": "O O Si O O O O Si Si O O Si O O O Si O O Si Si Si O O Si O O O Si O O Si Si O O O O O Si Si O O O Si Si O O Si O O Si O O O O O O O O O Si O Si Si O O O O Si Si O O Si Hf O O O Hf Hf O O O Hf O Hf O Hf Hf O O Hf Hf O O O O Hf O O O O Hf Hf O Hf Hf O O O O O O O O O Hf Hf Hf Hf O O O O O Hf O O Hf O O O O Hf O O O Hf Hf O O O Hf O O O O O O O O W O O O W O W O O O O W O Rb O W O O W Rb O O", "tags": "100010111010110001101101111100110011101101010001000101011110010100001000112212121111212222222122211212122112112211121222122111111112122211221221111111111111111111111111111", "positions_angstrom": [[9.378, 5.441, 12.307], [0.514, 7.755, 7.868], [7.578, 5.099, 5.906], [5.448, 2.96, 7.26], [9.852, 1.025, 11.54], [6.96, 9.418, 5.689], [0.257, 7.433, 13.44], [10.379, 5.032, 11.063], [2.725, 0.484, 9.444], [1.35, 4.02, 5.322], [4.025, 8.286, 12.671], [0.034, 3.964, 6.306], [1.488, 1.385, 10.011], [8.379, 7.959, 12.535], [3.249, 5.728, 5.552], [6.077, 6.374, 8.16], [7.47, 6.648, 5.332], [10.044, 5.997, 9.769], [0.617, 2.082, 11.262], [3.808, 7.034, 6.316], [5.155, 5.001, 10.554], [1.38, 5.442, 11.562], [5.039, 7.69, 5.487], [9.262, 6.768, 13.255], [1.721, 9.581, 12.83], [8.184, 9.827, 10.124], [7.61, 1.636, 10.236], [5.715, 5.159, 13.491], [6.71, 7.757, 7.593], [0.316, 5.029, 7.498], [7.906, 0.53, 9.036], [2.867, 9.056, 11.79], [4.504, 6.445, 7.69], [2.979, 3.756, 7.393], [3.338, 9.099, 17.74], [3.363, 10.228, 10.777], [10.342, 3.464, 10.682], [4.164, 3.02, 8.217], [0.604, 8.971, 13.804], [7.6, 0.12, 12.586], [4.05, 3.232, 5.069], [2.065, 6.056, 9.095], [5.555, 2.891, 5.654], [8.363, 0.548, 11.231], [9.461, 0.794, 8.5], [3.743, 1.508, 8.626], [9.966, 0.881, 6.97], [9.666, 9.769, 13.859], [0.534, 10.145, 6.658], [2.902, 4.169, 5.802], [2.411, 9.718, 8.397], [6.133, 6.01, 9.727], [6.595, 4.036, 5.142], [5.901, 4.589, 11.973], [0.008, 2.388, 6.694], [6.381, 4.092, 14.621], [4.152, 5.443, 13.84], [3.888, 5.87, 11.018], [2.194, 7.888, 10.902], [0.559, 6.25, 8.508], [9.084, 4.483, 5.74], [8.142, 9.32, 13.395], [1.488, 8.949, 7.312], [4.64, 3.8, 9.592], [8.576, 0.774, 6.16], [6.12, 1.372, 5.479], [6.996, 5.216, 7.441], [7.029, 0.372, 6.415], [2.401, 6.31, 10.656], [2.605, 8.134, 6.426], [6.599, 0.377, 8.039], [6.583, 7.89, 5.968], [4.419, 0.344, 20.799], [5.106, 7.311, 15.976], [6.538, 5.581, 24.923], [1.619, 0.333, 23.117], [4.565, 3.817, 20.826], [2.73, 9.08, 23.399], [8.165, 5.533, 21.21], [9.396, 3.832, 22.918], [0.288, 9.182, 20.779], [1.679, 5.61, 19.709], [4.57, 4.04, 16.766], [9.459, 3.951, 20.811], [4.096, 2.083, 24.887], [1.925, 8.874, 19.381], [0.144, 0.33, 24.504], [4.149, 0.334, 22.923], [9.345, 2.083, 24.878], [2.733, 2.083, 23.408], [7.98, 5.58, 23.395], [9.343, 5.586, 24.874], [6.54, 9.076, 24.923], [0.542, 9.863, 18.13], [1.287, 2.081, 24.931], [5.395, 0.328, 24.508], [4.147, 3.83, 22.924], [5.758, 7.306, 19.217], [3.008, 9.103, 21.154], [6.866, 3.829, 23.116], [4.441, 7.284, 20.816], [5.394, 7.328, 24.501], [0.618, 7.299, 19.225], [5.394, 3.829, 24.509], [7.982, 2.08, 23.401], [5.574, 5.582, 20.991], [3.046, 5.472, 21.281], [1.617, 3.831, 23.118], [5.609, 2.057, 20.954], [5.526, 9.092, 20.989], [9.394, 7.33, 22.912], [6.866, 0.33, 23.114], [0.212, 5.722, 21.142], [8.232, 9.087, 21.282], [7.055, 1.924, 19.356], [0.142, 3.831, 24.506], [6.889, 9.071, 19.437], [2.73, 5.583, 23.401], [1.286, 5.584, 24.925], [9.398, 0.335, 22.916], [8.258, 7.496, 19.294], [4.144, 7.328, 22.917], [6.539, 2.077, 24.927], [7.215, 7.449, 15.763], [8.312, 2.116, 21.24], [0.646, 1.34, 20.514], [9.493, 0.244, 20.819], [3.057, 2.123, 21.292], [1.075, 4.958, 17.784], [0.824, 3.7, 20.067], [4.689, 0.787, 16.673], [0.141, 7.33, 24.498], [8.954, 8.392, 16.665], [1.613, 7.331, 23.106], [4.096, 9.079, 24.873], [7.98, 9.08, 23.393], [7.043, 5.778, 19.447], [6.405, 9.034, 17.296], [6.864, 7.33, 23.106], [1.288, 9.078, 24.923], [9.675, 7.44, 20.729], [9.346, 9.082, 24.869], [4.095, 5.584, 24.879], [9.133, 5.018, 18.904], [8.655, 6.466, 14.718], [6.977, 5.57, 17.145], [9.105, 2.651, 19.01], [1.295, 2.398, 12.631], [2.895, 0.54, 19.32], [1.975, 2.136, 19.536], [8.26, 0.163, 19.237], [6.911, 2.496, 17.195], [2.559, 7.106, 14.858], [10.17, 3.795, 17.868], [1.018, 9.246, 15.384], [4.157, 7.384, 14.348], [1.067, 2.325, 17.935], [3.19, 3.607, 19.29], [6.267, 3.864, 19.284], [4.177, 9.324, 14.947], [10.169, 9.694, 16.589], [9.444, 0.719, 16.278], [2.015, 4.008, 14.704], [5.731, 0.35, 19.19], [6.248, 3.996, 16.504], [3.058, 7.144, 19.382], [6.228, 6.654, 13.867], [4.691, 9.581, 16.678], [9.05, 2.429, 13.974], [9.491, 3.794, 16.29], [7.194, 9.084, 14.652]]}, "structure_after_r2SCAN": {"cell_angstrom": [10.5, 10.5, 30.0], "elements": "O O Si O O O O Si Si O O Si O O O Si O O Si Si Si O O Si O O O Si O O Si Si O O O O O Si Si O O O Si Si O O Si O O Si O O O O O O O O O Si O Si Si O O O O Si Si O O Si Hf O O O Hf Hf O O O Hf O Hf O Hf Hf O O Hf Hf O O O O Hf O O O O Hf Hf O Hf Hf O O O O O O O O O Hf Hf Hf Hf O O O O O Hf O O Hf O O O O Hf O O O Hf Hf O O O Hf O O O O O O O O W O O O W O W O O O O W O Rb O W O O W Rb O O", "tags": "100010111010110001101101111100110011101101010001000101011110010100001000112212121111212222222122211212122112112211121222122111111112122211221221111111111111111111111111111", "positions_angstrom": [[9.423, 5.449, 12.306], [0.514, 7.755, 7.868], [7.578, 5.099, 5.906], [5.448, 2.96, 7.26], [9.865, 1.045, 11.521], [6.96, 9.418, 5.689], [0.323, 7.458, 13.392], [10.401, 5.032, 11.049], [2.736, 0.482, 9.432], [1.35, 4.02, 5.322], [4.093, 8.304, 12.605], [0.034, 3.964, 6.306], [1.491, 1.371, 9.996], [8.442, 7.984, 12.492], [3.249, 5.728, 5.552], [6.077, 6.374, 8.16], [7.47, 6.648, 5.332], [10.052, 6.009, 9.772], [0.629, 2.092, 11.231], [3.808, 7.034, 6.316], [5.171, 5.001, 10.544], [1.405, 5.436, 11.541], [5.039, 7.69, 5.487], [9.323, 6.8, 13.222], [1.776, 9.611, 12.772], [8.193, 9.837, 10.116], [7.621, 1.65, 10.219], [5.774, 5.192, 13.464], [6.71, 7.757, 7.593], [0.316, 5.029, 7.498], [7.906, 0.534, 9.029], [2.917, 9.059, 11.743], [4.504, 6.445, 7.69], [2.979, 3.756, 7.393], [3.466, 9.233, 17.629], [3.412, 10.233, 10.74], [10.351, 3.472, 10.644], [4.164, 3.02, 8.217], [0.666, 8.998, 13.75], [7.632, 0.143, 12.57], [4.05, 3.232, 5.069], [2.068, 6.052, 9.082], [5.555, 2.891, 5.654], [8.38, 0.566, 11.209], [9.461, 0.794, 8.5], [3.743, 1.508, 8.626], [9.966, 0.881, 6.97], [9.721, 9.782, 13.819], [0.534, 10.145, 6.658], [2.902, 4.169, 5.802], [2.411, 9.718, 8.397], [6.146, 6.016, 9.725], [6.595, 4.036, 5.142], [5.928, 4.589, 11.957], [0.008, 2.388, 6.694], [6.468, 4.154, 14.602], [4.221, 5.486, 13.832], [3.907, 5.871, 11.005], [2.218, 7.891, 10.876], [0.559, 6.25, 8.508], [9.084, 4.483, 5.74], [8.196, 9.341, 13.356], [1.488, 8.949, 7.312], [4.645, 3.801, 9.586], [8.576, 0.774, 6.16], [6.12, 1.372, 5.479], [6.996, 5.216, 7.441], [7.029, 0.372, 6.415], [2.423, 6.312, 10.637], [2.605, 8.134, 6.426], [6.599, 0.377, 8.039], [6.583, 7.89, 5.968], [4.567, 0.476, 20.68], [5.203, 7.419, 15.928], [6.707, 5.713, 24.802], [1.788, 0.465, 22.996], [4.714, 3.952, 20.703], [2.899, 9.212, 23.278], [8.327, 5.655, 21.098], [9.565, 3.964, 22.798], [0.438, 9.31, 20.661], [1.824, 5.751, 19.582], [4.657, 4.101, 16.721], [9.619, 4.076, 20.692], [4.265, 2.215, 24.766], [2.069, 9.003, 19.261], [0.312, 0.462, 24.383], [4.318, 0.466, 22.802], [9.513, 2.215, 24.758], [2.902, 2.215, 23.287], [8.149, 5.712, 23.274], [9.512, 5.718, 24.754], [6.708, 9.208, 24.803], [0.665, 9.992, 18.033], [1.456, 2.213, 24.81], [5.563, 0.459, 24.387], [4.315, 3.962, 22.803], [5.906, 7.425, 19.119], [3.163, 9.245, 21.028], [7.034, 3.96, 22.995], [4.593, 7.412, 20.697], [5.562, 7.46, 24.38], [0.761, 7.433, 19.1], [5.563, 3.961, 24.388], [8.151, 2.212, 23.28], [5.736, 5.703, 20.886], [3.208, 5.598, 21.153], [1.785, 3.963, 22.997], [5.764, 2.196, 20.84], [5.676, 9.226, 20.883], [9.562, 7.462, 22.791], [7.035, 0.461, 22.993], [0.372, 5.852, 21.018], [8.388, 9.218, 21.162], [7.197, 2.045, 19.244], [0.31, 3.963, 24.386], [7.032, 9.199, 19.331], [2.899, 5.715, 23.28], [1.454, 5.715, 24.804], [9.566, 0.467, 22.795], [8.399, 7.615, 19.182], [4.313, 7.46, 22.796], [6.708, 2.209, 24.806], [7.324, 7.508, 15.756], [8.467, 2.244, 21.122], [0.792, 1.48, 20.404], [9.65, 0.371, 20.702], [3.209, 2.258, 21.166], [1.192, 5.099, 17.663], [0.981, 3.832, 19.942], [4.836, 0.892, 16.523], [0.31, 7.462, 24.378], [9.053, 8.5, 16.599], [1.782, 7.463, 22.986], [4.265, 9.211, 24.753], [8.149, 9.212, 23.272], [7.193, 5.897, 19.342], [6.522, 9.148, 17.224], [7.033, 7.462, 22.985], [1.457, 9.21, 24.803], [9.825, 7.561, 20.604], [9.514, 9.213, 24.748], [4.263, 5.715, 24.758], [9.277, 5.135, 18.801], [8.729, 6.522, 14.69], [7.072, 5.673, 17.068], [9.255, 2.776, 18.892], [1.31, 2.434, 12.589], [3.033, 0.683, 19.19], [2.12, 2.271, 19.412], [8.405, 0.294, 19.124], [7.038, 2.554, 17.106], [2.665, 7.178, 14.814], [10.32, 3.906, 17.746], [1.109, 9.296, 15.313], [4.263, 7.441, 14.298], [1.209, 2.446, 17.808], [3.337, 3.729, 19.163], [6.378, 3.992, 19.128], [4.287, 9.397, 14.835], [10.272, 9.798, 16.504], [9.562, 0.822, 16.162], [1.973, 4.164, 14.541], [5.867, 0.479, 19.08], [6.334, 4.068, 16.48], [3.204, 7.277, 19.27], [6.292, 6.691, 13.809], [4.823, 9.687, 16.556], [9.069, 2.49, 13.919], [9.621, 3.904, 16.178], [7.244, 9.105, 14.605]]}, "run_times": ["melt and quench of 2 cells with the learned potential PET-MAD, 64 runs (171 atoms): 2,789 to 5,677 s each on 4 vCPUs (AMD EPYC, Intel Xeon).", "r²SCAN relaxation, 128 runs (171 atoms): 146 to 1,477 s each on 16 vCPUs (AMD EPYC, Intel Xeon).", "HSE06 single point, 4 runs (171 atoms): 483 to 1,180 s each on 16 vCPUs (AMD EPYC, Intel Xeon)."]}